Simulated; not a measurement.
{"material": "amorphous SiO₂/largely crystalline HfO₂ with an oxide layer of 75% Ge and 25% Po", "family": "dipole layers between amorphous silica and largely crystalline hafnia", "design": {"dopant": "Po", "codopant": "Ge", "share": 75}, "added_cations_1e14_per_cm2": {"Ge": 5.44, "Po": 1.81}, "method": "Learned potentials made this structure. NEP89 quenched the two films, and PET-MAD relaxed them, and then, with every mass set to 25 u, melted the middle of the stack at 5000 K, held it at 3200 K for 4.5 ps, cooled it to 1400 K in 9 ps and then to 100 K, and relaxed it. r²SCAN at 500 eV (PAW, Γ point, dipole correction) then relaxed it for up to 12 steps, towards 0.12 eV/Å. Atoms tagged 0 stayed where the potentials put them, and those tagged 2 moved as one body. The undoped stacks' and crystalline oxides' values were calculated beforehand in the DFT code, with the same PAW files. A threshold shift is the vacuum step of a blank, which is the same stack with a layer of HfO₂, less this stack's.", "check_against_measurements": "This method missed its check: for six elements, differences between mean shifts were 0.32 V off, where 0.25 was allowed and predicting no change gives 0.44. That supports a large change's direction, and not its size. The other quantities are unchecked. No measured shift was compared for Ge. No measured shift was compared for Po.", "limits": "There is no silicon channel, gate metal or fixed charge, and the layer was put at the interface by hand. The potentials have no explicit long-range electrostatics. PET-MAD's energies favour large dipoles more than r²SCAN's do, so it probably exaggerates differences between layers. The slab's free faces can set its gap. The melt's height is fixed by an assumed volume for each oxide, which the added thickness mostly repeats.", "note": "This is one small glass. Its step scatters from glass to glass by 0.6 to 1.2 V, depending on the layer, so only the mean of many is a prediction. A state's shares are as the DFT code divides it among the atoms, and another division would give other shares.", "zero_of_the_shifts": "The blank only adds HfO₂ to HfO₂, which should shift nothing, yet its vacuum step lies 0.26 ± 0.05 V from that of the stack with no layer, for an unknown cause. So the zero of these shifts is unsure by about that much, and those from the blank were mostly more negative than the measured ones.", "threshold_shift_of_all_cells_V": {"mean": -0.609, "standard_error": 0.074, "cells": 126, "mean_from_the_stack_with_no_layer": -0.348}, "r2SCAN": {"vacuum_step_hafnia_less_silica_eV": -0.537, "slab_gap_eV": 2.939, "highest_filled_state_shares": {"O": 0.95, "Si": 0.0, "Hf": 0.04, "Po": 0.0, "Ge": 0.0}, "lowest_empty_state_shares": {"O": 0.45, "Si": 0.01, "Hf": 0.04, "Po": 0.48, "Ge": 0.02}, "threshold_shift_V": -0.479, "largest_force_left_eV_per_angstrom": 0.088, "dopants": {"Ge": {"effective_coordination_number": 4.13, "oxygen_bond_angstrom": 1.772, "share_of_its_oxygens_on_Si": 0.45, "share_of_its_oxygens_on_Hf": 0.32}, "Po": {"effective_coordination_number": 3.04, "oxygen_bond_angstrom": 2.023, "share_of_its_oxygens_on_Si": 0.17, "share_of_its_oxygens_on_Hf": 0.67}}, "Si_O_Si_bridges": 43, "oxygens_on_one_Si": 10, "O_O_bonds": 0}, "structure_from_the_learned_potentials": {"cell_angstrom": [10.5, 10.5, 29.0], "elements": "O Si O O O Si Si Si Si O O Si O O O O Si O O O O O O Si O Si O O O O O Si O O O O Si O O Si O O Si O Si Si O O O Si Si Si Si O Si Si O Si O O O Si Si O O O O O O O O O O Hf O O O Hf Hf Hf O O O Hf O O O O Hf Hf Hf Hf O Hf Hf O O O O O Hf Hf O O O Hf Hf Hf O O O O O O O Hf O O O O O O O Hf O O Hf Hf Hf O O Hf O O O O Hf O O O O O O Hf O Po Ge O O O Ge O O O O Ge O Ge O O O O O O Ge Po Ge O", "tags": "100111011111110000011000110101110111101010111000010100011101000001110001222211122121211111112122112221212221222211121112211212122111221122112212111111111111111111111111", "positions_angstrom": [[4.472, 9.568, 11.878], [4.524, 10.298, 5.702], [1.972, 4.996, 6.248], [3.179, 0.028, 9.616], [1.506, 3.194, 9.374], [2.998, 3.154, 12.337], [3.104, 3.962, 6.819], [10.407, 6.783, 12.323], [5.793, 9.182, 11.046], [0.292, 8.05, 13.349], [8.969, 6.343, 12.894], [1.764, 10.204, 10.288], [3.18, 1.934, 13.431], [7.303, 3.33, 10.528], [4.598, 0.019, 7.34], [3.506, 0.895, 5.039], [0.924, 6.164, 6.714], [7.426, 4.479, 6.096], [9.435, 8.549, 8.412], [9.794, 3.292, 10.735], [5.395, 9.117, 9.477], [1.912, 10.171, 6.644], [0.801, 6.593, 8.283], [9.848, 1.529, 6.047], [9.416, 9.642, 11.804], [7.888, 5.318, 13.495], [3.828, 8.836, 5.478], [8.55, 1.515, 12.059], [4.62, 3.964, 6.152], [1.433, 2.869, 12.014], [2.243, 5.478, 10.458], [0.106, 7.718, 9.252], [3.237, 8.404, 7.997], [3.672, 3.254, 10.833], [6.456, 5.57, 12.796], [1.114, 5.801, 12.608], [3.298, 9.054, 12.819], [7.57, 10.186, 7.296], [3.904, 4.424, 18.285], [2.565, 8.672, 6.522], [1.139, 8.929, 9.594], [9.697, 3.078, 6.453], [8.467, 3.053, 11.626], [6.819, 10.36, 11.361], [6.06, 6.29, 11.399], [2.15, 1.126, 5.922], [9.974, 0.565, 7.36], [9.91, 5.659, 6.33], [6.497, 2.114, 6.683], [2.775, 4.16, 9.732], [7.138, 0.727, 6.112], [8.368, 0.202, 11.171], [8.919, 4.444, 6.801], [8.658, 4.427, 8.42], [4.135, 9.626, 8.625], [7.296, 4.457, 9.343], [6.48, 7.851, 11.57], [0.706, 2.573, 10.608], [6.092, 4.233, 8.298], [1.932, 9.754, 11.946], [2.488, 2.455, 6.818], [8.942, 10.105, 8.178], [6.124, 3.7, 6.754], [1.508, 7.546, 6.04], [8.492, 1.073, 5.267], [7.001, 5.825, 10.146], [8.658, 0.318, 9.598], [10.205, 7.132, 10.714], [3.309, 4.565, 8.284], [6.03, 0.002, 5.166], [0.724, 1.404, 5.19], [3.346, 4.543, 13.096], [3.604, 2.78, 22.143], [5.354, 3.897, 22.424], [0.107, 5.307, 21.942], [5.347, 5.268, 23.893], [1.893, 4.176, 20.249], [7.069, 0.197, 19.772], [7.174, 5.468, 19.797], [7.107, 1.314, 23.534], [7.105, 0.057, 21.952], [3.526, 6.993, 18.097], [1.853, 0.018, 23.906], [5.44, 2.8, 18.649], [7.101, 8.031, 22.135], [4.499, 6.143, 11.164], [1.855, 6.701, 19.958], [1.832, 9.399, 20.292], [1.837, 8.208, 18.5], [3.585, 0.316, 19.87], [0.115, 5.513, 19.83], [1.811, 2.824, 18.733], [3.592, 5.308, 21.942], [8.811, 2.817, 18.469], [8.858, 3.896, 22.427], [8.851, 5.27, 23.894], [3.588, 1.837, 18.427], [8.907, 6.71, 20.184], [8.859, 0.018, 23.904], [5.354, 0.019, 23.907], [5.352, 9.149, 22.434], [3.727, 5.755, 19.822], [3.601, 0.056, 21.95], [5.266, 9.406, 20.156], [0.106, 2.781, 22.145], [3.598, 6.559, 23.528], [1.855, 3.898, 22.431], [0.093, 0.298, 19.846], [0.106, 0.058, 21.946], [0.1, 8.032, 22.138], [5.358, 2.461, 23.954], [1.847, 7.711, 23.957], [8.896, 4.126, 20.238], [9.217, 3.093, 16.481], [5.34, 4.195, 20.292], [3.606, 1.311, 23.534], [3.362, 9.717, 14.255], [0.026, 9.359, 18.411], [1.457, 8.037, 16.392], [1.857, 2.46, 23.961], [5.352, 7.708, 23.956], [4.926, 3.087, 16.317], [7.039, 1.552, 18.184], [7.099, 6.561, 23.523], [0.051, 6.832, 18.157], [7.097, 5.307, 21.938], [5.149, 8.355, 18.162], [8.852, 9.149, 22.43], [0.106, 1.31, 23.534], [0.102, 4.19, 18.303], [7.134, 9.105, 18.386], [8.889, 8.141, 18.738], [7.108, 2.782, 22.14], [8.848, 7.711, 23.955], [5.532, 6.736, 19.629], [7.077, 4.037, 18.388], [1.85, 9.149, 22.431], [3.6, 8.032, 22.144], [8.81, 1.364, 19.964], [7.668, 5.449, 15.097], [1.851, 5.269, 23.904], [8.856, 2.461, 23.961], [8.821, 9.41, 20.338], [0.1, 6.563, 23.528], [0.092, 5.538, 15.522], [4.498, 0.642, 15.34], [7.452, 6.672, 16.33], [5.228, 9.857, 16.602], [0.738, 3.07, 14.597], [0.453, 0.477, 13.972], [0.259, 9.685, 12.89], [3.412, 9.505, 18.318], [1.836, 1.416, 20.213], [1.981, 3.783, 16.729], [2.55, 1.098, 15.905], [0.201, 3.88, 16.107], [7.853, 6.398, 18.017], [1.674, 1.642, 14.48], [0.202, 1.686, 18.318], [5.399, 1.419, 20.132], [5.799, 7.152, 16.491], [0.749, 0.943, 10.404], [3.098, 7.493, 12.911], [8.365, 3.845, 13.02], [2.871, 5.955, 12.053], [3.79, 4.736, 16.269], [0.06, 7.065, 16.337], [8.909, 7.794, 16.197]]}, "structure_after_r2SCAN": {"cell_angstrom": [10.5, 10.5, 29.0], "elements": "O Si O O O Si Si Si Si O O Si O O O O Si O O O O O O Si O Si O O O O O Si O O O O Si O O Si O O Si O Si Si O O O Si Si Si Si O Si Si O Si O O O Si Si O O O O O O O O O O Hf O O O Hf Hf Hf O O O Hf O O O O Hf Hf Hf Hf O Hf Hf O O O O O Hf Hf O O O Hf Hf Hf O O O O O O O Hf O O O O O O O Hf O O Hf Hf Hf O O Hf O O O O Hf O O O O O O Hf O Po Ge O O O Ge O O O O Ge O Ge O O O O O O Ge Po Ge O", "tags": "100111011111110000011000110101110111101010111000010100011101000001110001222211122121211111112122112221212221222211121112211212122111221122112212111111111111111111111111", "positions_angstrom": [[4.489, 9.545, 11.834], [4.524, 10.298, 5.702], [1.972, 4.996, 6.248], [3.192, 0.034, 9.615], [1.481, 3.246, 9.369], [2.984, 3.188, 12.327], [3.104, 3.962, 6.819], [10.435, 6.794, 12.307], [5.815, 9.171, 11.017], [0.284, 8.054, 13.358], [8.987, 6.336, 12.818], [1.783, 10.217, 10.305], [3.181, 1.939, 13.372], [7.287, 3.327, 10.521], [4.598, 0.019, 7.34], [3.506, 0.895, 5.039], [0.924, 6.164, 6.714], [7.426, 4.479, 6.096], [9.435, 8.549, 8.412], [9.77, 3.27, 10.708], [5.404, 9.097, 9.451], [1.912, 10.171, 6.644], [0.801, 6.593, 8.283], [9.848, 1.529, 6.047], [9.458, 9.674, 11.816], [7.928, 5.32, 13.462], [3.828, 8.836, 5.478], [8.528, 1.513, 12.061], [4.62, 3.964, 6.152], [1.413, 2.958, 12.003], [2.287, 5.54, 10.438], [0.122, 7.737, 9.246], [3.237, 8.404, 7.997], [3.654, 3.286, 10.821], [6.485, 5.57, 12.782], [1.15, 5.827, 12.588], [3.354, 9.067, 12.836], [7.57, 10.186, 7.296], [4.219, 4.527, 18.076], [2.565, 8.672, 6.522], [1.14, 8.963, 9.586], [9.697, 3.078, 6.453], [8.456, 3.045, 11.612], [6.84, 10.35, 11.318], [6.092, 6.301, 11.395], [2.15, 1.126, 5.922], [9.974, 0.565, 7.36], [9.91, 5.659, 6.33], [6.497, 2.114, 6.683], [2.763, 4.194, 9.731], [7.138, 0.727, 6.112], [8.388, 0.199, 11.17], [8.919, 4.444, 6.801], [8.658, 4.427, 8.42], [4.135, 9.626, 8.625], [7.296, 4.456, 9.34], [6.527, 7.857, 11.551], [0.706, 2.602, 10.607], [6.092, 4.233, 8.298], [1.957, 9.747, 11.955], [2.488, 2.455, 6.818], [8.942, 10.105, 8.178], [6.124, 3.7, 6.754], [1.508, 7.546, 6.04], [8.492, 1.073, 5.267], [7.019, 5.829, 10.134], [8.696, 0.322, 9.599], [10.235, 7.159, 10.707], [3.309, 4.565, 8.284], [6.03, 0.002, 5.166], [0.724, 1.404, 5.19], [3.37, 4.565, 13.095], [3.82, 2.827, 21.975], [5.57, 3.943, 22.256], [0.323, 5.353, 21.774], [5.564, 5.314, 23.725], [2.096, 4.221, 20.044], [7.283, 0.25, 19.627], [7.382, 5.539, 19.644], [7.323, 1.36, 23.366], [7.321, 0.104, 21.784], [3.753, 7.078, 17.967], [2.069, 0.064, 23.738], [5.647, 2.853, 18.513], [7.318, 8.077, 21.967], [4.529, 6.184, 11.179], [2.057, 6.744, 19.786], [2.043, 9.45, 20.123], [2.055, 8.263, 18.339], [3.787, 0.376, 19.713], [0.327, 5.569, 19.656], [2.006, 2.851, 18.556], [3.808, 5.354, 21.775], [8.956, 2.854, 18.323], [9.074, 3.942, 22.259], [9.067, 5.317, 23.726], [3.798, 1.916, 18.279], [9.132, 6.763, 20.032], [9.076, 0.064, 23.736], [5.571, 0.065, 23.739], [5.568, 9.195, 22.266], [3.956, 5.815, 19.658], [3.817, 0.103, 21.782], [5.463, 9.465, 19.983], [0.323, 2.827, 21.977], [3.814, 6.605, 23.36], [2.071, 3.944, 22.263], [0.295, 0.348, 19.684], [0.322, 0.105, 21.778], [0.316, 8.079, 21.97], [5.574, 2.507, 23.786], [2.063, 7.758, 23.79], [9.14, 4.179, 20.04], [9.303, 3.174, 16.359], [5.536, 4.254, 20.136], [3.822, 1.358, 23.366], [3.501, 9.752, 14.249], [0.233, 9.42, 18.242], [1.678, 8.079, 16.219], [2.073, 2.507, 23.793], [5.568, 7.755, 23.788], [5.101, 3.063, 16.109], [7.243, 1.611, 18.046], [7.315, 6.608, 23.355], [0.248, 6.891, 17.986], [7.313, 5.353, 21.77], [5.349, 8.458, 18.012], [9.068, 9.195, 22.262], [0.322, 1.356, 23.366], [0.333, 4.267, 18.045], [7.357, 9.168, 18.25], [9.106, 8.204, 18.587], [7.324, 2.828, 21.972], [9.064, 7.757, 23.787], [5.752, 6.797, 19.477], [7.26, 4.108, 18.242], [2.066, 9.195, 22.263], [3.816, 8.078, 21.976], [9.014, 1.411, 19.826], [7.76, 5.489, 15.054], [2.067, 5.315, 23.737], [9.072, 2.508, 23.793], [9.047, 9.465, 20.178], [0.316, 6.609, 23.36], [0.221, 5.602, 15.391], [4.619, 0.741, 15.274], [7.64, 6.798, 16.205], [5.465, 10.069, 16.553], [0.814, 3.077, 14.613], [0.527, 0.456, 14.015], [0.295, 9.694, 12.91], [3.595, 9.594, 18.142], [2.034, 1.47, 20.042], [2.225, 3.89, 16.561], [2.681, 1.142, 15.89], [0.312, 3.987, 16.094], [8.05, 6.468, 17.87], [1.738, 1.652, 14.501], [0.382, 1.751, 18.156], [5.607, 1.473, 19.985], [6.019, 7.351, 16.32], [0.791, 0.971, 10.437], [3.12, 7.512, 12.935], [8.373, 3.838, 13.0], [2.902, 5.987, 12.052], [4.005, 4.729, 16.091], [0.256, 7.147, 16.169], [9.106, 7.886, 16.044]]}, "run_times": ["melt and quench of 2 cells with the learned potential PET-MAD, 64 runs (168 atoms): 3,401 to 5,595 s each on 4 vCPUs (AMD EPYC, Intel Xeon).", "r²SCAN relaxation, 128 runs (168 atoms): 415 to 2,333 s each on 16 vCPUs (AMD EPYC, Intel Xeon).", "HSE06 single point, 4 runs (168 atoms): 967 to 1,011 s each on 16 vCPUs (AMD EPYC)."]}